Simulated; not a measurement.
{"formula": "FeSbSe", "space_group": "P2_1/c", "property": "Seebeck coefficient against doping and temperature", "of": {"carriers": "holes"}, "method": {"name": "Boltzmann equation at a constant relaxation time, on r²SCAN's bands with spin–orbit coupling", "program": "The DFT code and BoltzTraP2 26.3.1", "known_error": "In our tests on 18 doped crystals with gaps under 1 eV in r²SCAN, it missed 76 measured coefficients by 24 μV/K in the median, and nine in ten by under 100."}, "notes": ["BoltzTraP2 interpolated the bands from 344 k-points that symmetry leaves distinct, and misses further points near the edges by about 1 meV.", "Each mass is that of one parabolic band with as many holes and the same conductivity or Seebeck coefficient. Those are of the holes alone, and count the undoped crystal's own among them.", "The values without an axis are for grains of all orientations side by side. In so low a symmetry the axes are the conductivity's principal ones, which are found anew at each doping and temperature.", "While one sign of carrier conducts, the coefficient depends on how the relaxation time changes with energy, and not on its length. The second set of values has scattering in proportion to the density of states, which in doped crystals missed measurements by more, nearly always falling short, and sometimes had the wrong sign.", "Doping only moves the Fermi level in the static crystal's bands, which is crude at 10²¹ per cm³. Phonon drag and polarons are left out, and whether the crystal can be so doped or so heated isn't calculated."], "caution": "Some of these results are doubtful; see the notes after them.", "values": {"net_doping_per_cm3": [1e+18, 1e+19, 1e+20, 1e+21], "seebeck_coefficient_microvolt_per_K": {"300 K": [664, 467, 283, 137], "600 K": [212, 560, 388, 198], "900 K": [-150, -58, 345, 239]}, "seebeck_coefficient_with_scattering_by_density_of_states_microvolt_per_K": {"300 K": [531, 334, 146, 15], "600 K": [334, 463, 279, 98], "900 K": [-100, -15, 286, 161]}, "seebeck_coefficient_by_axis_microvolt_per_K": {"best conducting": {"300 K": [683, 486, 301, 148], "600 K": [376, 578, 395, 203], "900 K": [-262, -185, 378, 238]}, "second": {"300 K": [619, 422, 238, 147], "600 K": [-7, 573, 397, 202], "900 K": [-10, 84, 348, 242]}, "third": {"300 K": [701, 504, 315, 106], "600 K": [272, 521, 366, 184], "900 K": [-159, -65, 290, 237]}}, "conductivity_over_relaxation_time_1e18_per_ohm_m_s": {"300 K": [0.015, 0.15, 1.4, 10], "600 K": [0.019, 0.075, 0.71, 6.2], "900 K": [0.29, 0.28, 0.53, 4.3]}, "conductivity_over_relaxation_time_by_axis_1e18_per_ohm_m_s": {"best conducting": {"300 K": [0.017, 0.17, 1.6, 13], "600 K": [0.021, 0.094, 0.9, 8.0], "900 K": [0.33, 0.31, 0.66, 5.5]}, "second": {"300 K": [0.017, 0.17, 1.5, 9.6], "600 K": [0.02, 0.068, 0.65, 5.8], "900 K": [0.28, 0.29, 0.49, 4.0]}, "third": {"300 K": [0.011, 0.11, 1.1, 7.8], "600 K": [0.016, 0.063, 0.59, 4.7], "900 K": [0.26, 0.26, 0.43, 3.3]}}, "undoped_seebeck_coefficient_microvolt_per_K": {"600 K": -69, "900 K": -160}, "undoped_seebeck_coefficient_with_scattering_by_density_of_states_microvolt_per_K": {"600 K": 131, "900 K": -109}, "undoped_seebeck_coefficient_by_axis_microvolt_per_K": {"best conducting": {"600 K": -279, "900 K": -270}, "second": {"600 K": 131, "900 K": -20}, "third": {"600 K": -6, "900 K": -169}}, "undoped_conductivity_over_relaxation_time_1e18_per_ohm_m_s": {"600 K": 0.018, "900 K": 0.29}, "undoped_conductivity_over_relaxation_time_by_axis_1e18_per_ohm_m_s": {"best conducting": {"600 K": 0.022, "900 K": 0.33}, "second": {"600 K": 0.018, "900 K": 0.28}, "third": {"600 K": 0.015, "900 K": 0.26}}, "undoped_carriers_of_each_sign_per_cm3": {"600 K": 1.2e+18, "900 K": 2.3e+19}, "fermi_level_below_the_valence_band_top_eV": {"300 K": [-0.13, -0.07, 0.0, 0.07], "600 K": [-0.32, -0.23, -0.11, 0.02], "900 K": [-0.35, -0.33, -0.23, -0.05]}, "conductivity_mass_in_electron_masses": {"300 K": [1.9, 1.9, 2.0, 2.8], "600 K": [3.9, 3.9, 3.9, 4.6], "900 K": [6.0, 6.0, 6.0, 6.6]}, "seebeck_mass_in_electron_masses": {"300 K": [3.7, 3.8, 4.1, 5.4], "600 K": [4.7, 4.7, 4.7, 4.7], "900 K": [4.6, 4.6, 4.6, 4.5]}, "highest_power_factor_over_relaxation_time_1e10_W_per_m_K2_s": {"300 K": 19, "600 K": 24, "900 K": 24}, "doping_at_that_power_factor_per_cm3": {"300 K": 8e+20, "600 K": 1e+21, "900 K": 1e+21}, "seebeck_coefficient_at_that_power_factor_microvolt_per_K": {"300 K": 150, "600 K": 198, "900 K": 239}, "gap_of_these_bands_eV": 0.7}, "structure": {"cell": {"a": 6.205, "b": 6.099, "c": 6.211, "beta": 113.35}, "sites": [["Fe", "4e", 0.2096, 0.0089, 0.202], ["Sb", "4e", 0.3569, 0.638, 0.1248], ["Se", "4e", 0.1461, 0.1376, 0.8278]], "relaxed_in": "r²SCAN", "starting_structure": "a calculated one from the Materials Project"}, "ground_state": {"method": "r²SCAN", "program": "dft", "energy_above_hull_meV_per_atom": 137, "magnetic_order": "none"}, "notes_on_the_results": {"notes": ["The undoped crystal's own electrons and holes change the coefficient by 10 μV/K or more up to 10¹⁹ per cm³ at 600 K and up to 10²⁰ at 900 K, and the second set's often at heavier doping and lower temperature too. Those values, of which some even have their sign reversed, hang on the gap, and on giving electrons and holes the same relaxation time. r²SCAN usually makes a gap too narrow.", "The bands have a gap of 0.70 eV, against a gap of 0.71 eV without spin–orbit coupling.", "Within 0.3 eV of their top, the valence bands have maxima at a point near k = (0.53, 0, −0.28) (2 valleys), at the zone-boundary point k = (0, 0.5, 0.5) (one valley, shared by 2 bands, 0.05 eV lower), at the zone-boundary point k = (0.5, 0, 0) (one valley, 0.06 eV lower), at a point near k = (0.47, 0, −0.13) (2 valleys, 0.12 eV lower) and further off at other points. Here k is in the reciprocal axes of the conventional cell. Valleys with a barrier of under 15 meV between them count as one.", "The undoped values hang on the gap, and the coefficient above all on the assumption that electrons and holes have the same relaxation time. At 600 K the two sets disagree even in its sign, so the bands alone don't settle it. At 300 K the gap is too wide for the sums to give them.", "The highest power factor is sought among the dopings of 10¹⁷ to 10²¹ per cm³ that give the coefficient the carriers' own sign, and leave the Fermi level within 0.5 eV of the gap. At 600 and 900 K it is still rising at one of those limits.", "The remaining notes are on the crystal's structure and ground state.", "Without spin–orbit coupling, a narrow gap in r²SCAN of a compound of Sb, Te, Hg or Tl can be too wide as well as too narrow."]}, "run_times": {"this_property": ["r²SCAN+SOC single point with band energies, 4 runs (12 atoms, 96 k-points): from 23 s (bands at 28 k-points) to 54 s (bands at 148 k-points) on 16 vCPUs (AMD EPYC), summing to 2.7 min.", "BoltzTraP2, band interpolation and Boltzmann transport (12 atoms, 18 bands, 344 irreducible k-points): 7 s on 4 vCPUs (AMD EPYC).", "BoltzTraP2, band interpolation and search for valleys (12 atoms, 18 bands, 344 irreducible k-points): 4 s on 4 vCPUs (AMD EPYC).", "Together these used 44 vCPU-minutes."]}}